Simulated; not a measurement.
{"formula": "MgNi2Al9", "space_group": "I4_1/amd", "property": "electric field gradients and quadrupole couplings", "method": {"name": "r²SCAN", "program": "our DFT code", "known_error": "In our tests on 74 crystals, 83 quadrupole couplings of various elements lay typically 10% from the measured ones, and within 25% four times in five, though small ones can be far off."}, "notes": ["The gradients are for atoms at rest. Vzz is the tensor's principal value of largest size. A coupling is the size of eQVzz/h, for the isotope's tabulated quadrupole moment Q (Stone, IAEA, INDC(NDS)-0833, 2021). A site's number counts its element's sites in the structure's order.", "The gradient at Ni is less sure than the known error says. In our repeats of gradients over 0.3 × 10²¹ V/m² that passed our other checks, our DFT code's and VASP's sizes differed by over a quarter at 17 of 48 sites of Ni and 12 of 44 of Ir, against 4% of all others."], "caution": "Some of these results are doubtful; see the notes after them.", "structure": {"origin_choice": 2, "cell": {"a": 10.677, "c": 6.573}, "sites": [["Mg", "4a", 0, 0.75, 0.125], ["Ni", "8d", 0, 0, 0.5], ["Al", "4b", 0, 0.25, 0.375], ["Al", "32i", 0.1217, 0.0583, 0.1812]], "relaxed_in": "r²SCAN", "starting_structure": "a calculated one from the Alexandria database"}, "values": {"sites": {"Mg": {"Vzz_1e21_V_per_m2": -0.67, "asymmetry": 0.0, "isotope": "25Mg", "quadrupole_coupling_size_MHz": 3.23, "highest_NQR_line_MHz": 0.97}, "Ni": {"Vzz_1e21_V_per_m2": -1.31, "asymmetry": 0.16, "isotope": "61Ni", "quadrupole_coupling_size_MHz": 5.13, "highest_NQR_line_MHz": 2.58}, "Al1": {"Vzz_1e21_V_per_m2": 0.68, "asymmetry": 0.0, "Vzz_axis": "along c", "isotope": "27Al", "quadrupole_coupling_size_MHz": 2.41, "highest_NQR_line_MHz": 0.722}, "Al2": {"Vzz_1e21_V_per_m2": -1.33, "asymmetry": 0.7, "Vzz_axis": "towards a neighbouring Al", "isotope": "27Al", "quadrupole_coupling_size_MHz": 4.71, "highest_NQR_line_MHz": 1.31}}}, "ground_state": {"method": "r²SCAN", "program": "our DFT code", "energy_above_hull_meV_per_atom": 81, "magnetic_order": "none"}, "notes_on_the_results": {"notes": ["By Löwdin's projections, Al1's p orbital along the axis of Vzz holds 0.81 electrons, and the two across it 0.74 each on average; Al2's p orbital along the axis of Vzz holds 0.81 electrons, and the two across it 0.76 each on average. These counts move charge from anions to cations, so they compare only between sites with like neighbours, and to about 0.03 electron. In our tests an imbalance of under 0.2 electron followed the gradient poorly.", "At Mg and Ni, a coarser mesh of k-points may change the gradient by up to a quarter, or by 0.04 × 10²¹ V/m² where it is small.", "The remaining notes are on the crystal's structure and ground state.", "Another structure of this formula, one built by analogy in space group P6/mmm, lies 42 meV per atom below the crystal."]}, "run_times": {"this_property": ["Our DFT code, r²SCAN single point with electric field gradients, 2 runs (24 atoms): 15 s (256 k-points) and 29 s (500 k-points) on 16 vCPUs (Intel Xeon).", "Our DFT code, r²SCAN single point (24 atoms, 256 k-points): 9 s on 16 vCPUs (AMD EPYC).", "Together these used 14 vCPU-minutes."]}}